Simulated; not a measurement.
{"formula": "BeO", "space_group": "P6_3mc", "property": "the electronic and static permittivities, Born charges and optical vibrations at Γ", "method": {"name": "the dielectric response, starting from the crystal as relaxed in LDA", "program": "our DFT code", "run_in": "LDA", "as_run": ["Our DFT code calculated the response to a field and the vibrations at Γ by perturbation theory in LDA, for the relaxed crystal."], "by_quantity": ["birefringence: LDA, of the electrons alone, at long wavelengths; in size", "refractive index: LDA, of the electrons alone, at long wavelengths"], "in_general": "Perturbation theory gives the electronic permittivity and, except in most magnets, the Born charges. Where it can't take the ground state's functional, another stands in. Harmonic vibrations give the ions' part. Against measurements, r²SCAN's electronic permittivity was typically 5% off (HSE06's 2%), at worst 31% high or 66% low, and the top frequency 3%. Across 120 crystals, r²SCAN's static permittivity was typically 4% off below 20, and 21% above. Our DFT code gives the electrons' response and force constants. A repeat uses VASP. Our own scripts take slopes where runs give only forces or Berry phases, impose symmetry and sum rules, find the modes, and apply Gonze and Lee's formulas."}, "notes": ["Our DFT code calculated the response to a field and the vibrations at Γ by perturbation theory in LDA, for the relaxed crystal."], "values": {"electronic_permittivity": 3.1, "static_permittivity": 6.8, "refractive_index": 1.761, "birefringence": 0.018, "lowest_optical_vibration_at_Γ_in_cm⁻¹": 330, "highest_vibration_at_Γ_without_the_longitudinal_shift_in_cm⁻¹": 895, "highest_vibration_at_Γ_with_the_longitudinal_shift_in_cm⁻¹": 1108}, "structure": {"cell": {"a": 2.665, "c": 4.329}, "sites": [["Be", "2b", "1/3", "2/3", 0], ["O", "2b", "1/3", "2/3", 0.3775]], "relaxed_in": "LDA", "starting_structure": "a measured one from the Crystallography Open Database"}, "notes_on_the_results": {"notes": ["Electronic permittivity ε∞, with the ions held: 3.08 in the plane of a and b and 3.14 along c, with a mean of 3.10. Well below the gap and above the vibrations, the mean gives a refractive index of 1.761, and the birefringence is 0.018, with the higher index for a field along c.", "Born charges in e, as means over directions: Be +1.79, O −1.79. For a shift and a field along c they are +1.83 and −1.83.", "Static permittivity, with the ions free and the cell held: 6.58 in the plane of a and b and 7.31 along c, with a mean of 6.82. Of the 3.72 that the ions add to the mean, 2.33 comes from the vibration at 758 cm⁻¹ (kinetic energy 64% Be and 36% O) and 1.39 from that at 719 cm⁻¹ (64% Be and 36% O). The polar vibrations' mean frequency, weighted by what each adds and taken over inverse squares, is 743 cm⁻¹.", "Optical vibrations at Γ, without the longitudinal shift, in cm⁻¹: 330 (×2), 719*, 721 (×2), 723, 758* (×2), 895. Those marked * are infrared-active. The lowest one's kinetic energy is 67% O and 33% Be, and the highest one's 97% Be. With the field that a long polar wave brings, the highest frequency in any direction is 1108 cm⁻¹, and that vibration's kinetic energy is 64% Be and 36% O."]}, "run_times": {"this_calculation": ["Our DFT code, LDA DFPT Γ-point phonons, permittivity and Born charges with their ground state (4 atoms, 486 k-points): 6 s on 4 vCPUs (Intel Xeon)."]}}